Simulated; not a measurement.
{"material": "amorphous Zr₆₁Al₃₉ oxynitride with 44% N", "nominal_atomic_percent": {"Al": 15.73, "N": 26.25, "O": 33.41, "Zr": 24.6}, "how_its_cells_were_made": "The learned potential PET-MAD-S 1.6 cooled 6 melts of about 99 atoms (starting temperature 3500 to 4200 K) at 77 to 260 K/ps, with its pressure corrected to DFT's, to 45% of their starting temperature, and then to 300 K in a few ps. VASP, in r²SCAN+rVV10 without spin, then relaxed each glass's atoms and volume at 0 K. Springs kept the hot anions from pairing. So fast a quench leaves more disorder than a real glass has, and the composition may really crystallise or unmix.", "cell": "Number 2 of 6. One cell's values scatter about the glass's.", "atoms_in_the_cell": {"Al": 15, "N": 25, "O": 33, "Zr": 24}, "structure": {"method": "A learned potential's quench, last relaxed in r²SCAN+rVV10 by our DFT code.", "cubic_cell_side_angstrom": 10.639, "positions_angstrom": {"Al": [[1.95, 1.94, 1.99], [1.27, 4.79, 6.98], [2.17, 3.97, 4.14], [6.39, 0.65, 4.54], [8.16, 9.78, 9.21], [6.83, 8.27, 5.26], [9.7, 7.73, 4.28], [5.6, 8.66, 0.29], [10.41, 4.59, 4.02], [7.69, 5.34, 4.83], [4.31, 9.14, 4.5], [3.44, 6.41, 3.17], [8.8, 4.74, 0.04], [5.77, 3.97, 7.81], [8.76, 4.5, 7.69]], "N": [[10.22, 5.79, 0.3], [6.1, 9.52, 4.1], [4.66, 5.67, 1.94], [4.7, 1.28, 5.07], [4.64, 3.0, 9.0], [9.42, 0.17, 8.1], [6.86, 4.25, 3.58], [5.02, 3.76, 6.17], [8.6, 8.42, 5.54], [6.01, 0.69, 7.62], [3.75, 7.41, 4.68], [0.72, 8.44, 4.74], [3.15, 9.95, 3.29], [3.42, 9.74, 6.1], [5.27, 5.6, 8.3], [0.87, 0.76, 3.03], [6.09, 1.65, 2.92], [0.85, 3.98, 5.4], [0.97, 1.2, 9.52], [2.96, 2.47, 3.45], [3.27, 1.26, 0.74], [5.81, 7.85, 6.81], [3.14, 4.89, 10.34], [2.69, 6.1, 7.05], [8.05, 1.04, 5.28]], "O": [[3.62, 4.95, 4.32], [7.75, 5.33, 6.53], [8.72, 0.96, 2.2], [1.59, 3.52, 8.19], [3.98, 9.25, 0.71], [9.29, 5.96, 4.16], [7.33, 3.32, 8.15], [1.17, 4.9, 2.97], [1.56, 7.0, 9.91], [7.72, 0.98, 9.64], [9.58, 2.93, 7.36], [1.42, 3.27, 0.92], [9.44, 3.25, 3.41], [6.03, 2.89, 0.56], [6.8, 8.02, 1.5], [6.44, 9.06, 9.31], [8.92, 9.77, 0.2], [6.56, 6.67, 4.47], [6.14, 10.44, 0.86], [0.66, 8.3, 7.61], [3.85, 0.52, 8.85], [7.31, 5.02, 0.96], [2.37, 1.64, 6.59], [5.31, 7.02, 10.17], [9.53, 8.63, 2.74], [8.72, 8.16, 8.58], [8.31, 5.54, 9.13], [0.26, 0.56, 5.73], [3.38, 8.64, 8.77], [1.01, 9.66, 0.73], [2.12, 7.18, 2.19], [10.4, 5.49, 7.67], [9.02, 2.99, 0.31]], "Zr": [[4.82, 9.57, 7.62], [2.17, 8.04, 6.12], [2.39, 0.75, 4.69], [4.31, 1.86, 6.99], [2.57, 2.84, 9.86], [4.58, 5.94, 6.07], [9.76, 1.38, 4.03], [5.7, 1.35, 9.82], [10.31, 6.9, 9.12], [1.3, 9.11, 2.64], [4.54, 0.35, 2.1], [1.44, 5.52, 0.95], [6.76, 7.05, 8.48], [5.17, 4.72, 10.57], [9.96, 9.41, 6.59], [9.72, 1.1, 10.49], [7.97, 9.64, 1.97], [7.94, 1.49, 7.3], [3.36, 6.6, 9.05], [0.56, 1.76, 7.53], [4.98, 3.15, 4.11], [7.51, 2.89, 2.11], [2.53, 10.14, 10.18], [6.47, 6.13, 2.43]]}}, "density": {"method": "The volume that VASP's r²SCAN+rVV10 gave after the learned potential's quench.", "known_error": "It was 4% from the measured density (root mean square) in 45 oxide glasses and dense films.", "g_per_cm3": 4.79}, "thermal_conductivity": {"method": "Calculated by the harmonic theory of Allen and Feldman, in r²SCAN+rVV10 without spin, by our plane-wave PAW DFT code. That relaxed the cell's atoms again at its volume, to 0.003 eV/Å, and found its force constants by perturbation theory, at 500 eV and Γ. They were interpolated to 4×4×4 wavevectors, with the long-ranged forces of the Born charges. A mode's diffusivity sums its couplings to the others by the heat flux, and we gave that sum's delta function a Gaussian's standard deviation of 1.3 meV, which is four spacings of the lower half of the modes. The modes have Bose–Einstein statistics, and the structure is frozen at every temperature. Anharmonicity, the long free paths of sound waves, any electrons' heat and a film's interfaces are left out.", "known_error": "It usually reads low, and it failed its check on films. For about 55 bulk oxide glasses at room temperature, it gave a median 0.8 of the measured value, and 0.65 to 1.1 for eight in ten. About a quarter of those were measured as diffusivities, which we multiplied by our own heat capacities. For 19 oxide and nitride films the median was 0.8 too, but that range was 0.5 to 1.6, and it predicted the changes between one laboratory's films no better than assuming none. In–Zn and In–Ga–Zn oxides read 0.45 to 0.75, and no oxide of Hf or Zr could be checked. Other temperatures are nearly unchecked, and the cold values can be much lower still, as Si₃N₄'s was at 100 K.", "at_300_k_w_per_m_k": 0.998, "along_x_y_and_z_at_300_k_w_per_m_k": [1.05, 0.981, 0.959], "by_temperature_w_per_m_k": {"100 K": 0.458, "150 K": 0.659, "200 K": 0.809, "250 K": 0.918, "300 K": 0.998, "400 K": 1.1, "500 K": 1.15, "600 K": 1.19}}, "dielectric_response": {"method": "Perturbation theory in r²SCAN+rVV10 by our DFT code, on a shifted 2×2×2 mesh, with the ions' part from the harmonic modes at Γ. One soft mode can dominate that part in a cell.", "known_error": "These weren't themselves checked against measurements. In 356 oxide cells both constants were a median 2% above those of a method in VASP, whose static constant erred by about 25% against measured oxides. That one was 1.6 to 1.8 times too high for five of nine films with much La or Zr, and only 0.4 to 0.6 of the four highest measured constants, those of Nb₂O₅, SrTa₂O₆, LaLuO₃ and a bismuth borate.", "electronic_dielectric_constant": 5.29, "static_dielectric_constant": 19.9, "mean_born_charges_e": {"Al": 2.83, "N": -2.98, "O": -2.5, "Zr": 4.77}}, "notes_on_the_results": {"remarks": ["1 of the 6 melts showed Bragg peaks at first, and ended amorphous only when cooled again, faster."]}, "run_times": ["r²SCAN+rVV10 relaxation, perturbation theory with a field and Allen–Feldman sums in our DFT code (97 atoms): 430 s on 16 vCPUs (AMD EPYC)."]}